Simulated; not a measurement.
{"formula": "Ba2MnPdO6", "space_group": "R-3m", "property": "altermagnetism and spin splitting", "method": {"name": "r²SCAN+U (U = 1.7 eV on Mn)", "program": "dft", "known_error": "Its classing of a given order agreed with a second analysis for all 137 antiferromagnets in our tests, so it is as sure as the calculated order and structure."}, "notes": ["These values belong to the calculated collinear order, which may well not be the real one, and another order would have others.", "The remaining notes are on the crystal's structure and ground state.", "In our tests on oxides, the gap in r²SCAN with a U missed measured ones by 0.5 eV on average, and was about as often too wide as too narrow.", "r²SCAN+U can choose the wrong magnetic order, or give one to a crystal that really has none."], "caution": "The crystal's structure or ground state is in some doubt; see the notes after the results.", "values": {"is_altermagnet": false, "largest_spin_moment_within_a_sphere_μB": 2.65}, "structure": {"cell": {"a": 5.717, "c": 28.336}, "sites": [["Ba", "6c", 0, 0, 0.1227], ["Ba", "6c", 0, 0, 0.2902], ["Mn", "3a", 0, 0, 0], ["Mn", "3b", 0, 0, 0.5], ["Pd", "6c", 0, 0, 0.4099], ["O", "18h", 0.149, 0.851, 0.4574], ["O", "18h", 0.1569, 0.8431, 0.04]], "relaxed_in": "r²SCAN+U (U = 1.7 eV on Mn)", "starting_structure": "a calculated one from the Alexandria database"}, "ground_state": {"method": "r²SCAN+U", "program": "dft", "energy_above_hull_meV_per_atom": 52, "magnetic_order": "antiferromagnetic", "kind_of_order_is_decided_in_this_method": false}, "notes_on_the_results": {"notes": ["In the calculated order, spins are opposed in 2/3 of the Mn1–Mn1 pairs at 5.72 Å and in 2/3 of the Mn2–Mn2 pairs at 5.72 Å. An element's sites are numbered as they come in the structure. The real crystal's pattern can be another.", "It isn't an altermagnet, since a translation takes one spin's atoms to the other's, which makes the two spins' bands the same at every k-point. None of the orders that were searched is one.", "The remaining notes are on the crystal's structure and ground state.", "The magnetic order is undecided, since the lowest states are too close to rank with confidence."]}}